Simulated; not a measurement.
{"formula": "TiTa2NbB4", "space_group": "Pmm2", "property": "orbital make-up of the electronic states", "method": {"name": "r²SCAN, with Löwdin's projections of the states", "program": "our DFT code", "known_error": "In our tests on 61 crystals, our DFT code and VASP agreed within 0.05 eV on a centre and 1 point on a share nine times in ten, but another choice of orbitals often changes a share by 10 to 60% of itself, and typically moves a centre by 0.1 eV, or by 0.3 for an early metal's d and 0.7 for a metal's p."}, "notes": ["Our DFT code projects the states on free atoms' orbitals, made orthogonal by Löwdin's method, and our own script averages over energy, so counts and shares are approximate.", "A shell's centre is the mean energy of the middle 80% of its filled states, over all its element's atoms, and its marks are the means around their 10% and 90% points. Its count includes its share of the bonds, so a formally empty shell has one too.", "Energies are from the Fermi level, and states are counted down to −17 eV. A shell may have gaps between its marks, so its centre is a mean and needn't be a level. Weight in a distant band can pull a mark far out, and the centre too.", "Densities of states are of both spins, and are converged to about 5%, except beside narrow peaks and in dips. Those at the Fermi level are averaged over about 0.1 eV, so beside a steep edge they take in its tail.", "The rest of the states lies in shells that aren't named, such as most elements' outer s, or in no orbital, as between the atoms. Most metals' empty p shells aren't projected on, so their neighbours' counts and shares take in part of that weight.", "These states are calculated without spin–orbit coupling, which would split Ta 5d."], "values": {"filled_shells": {"Ti 3d": {"electrons_per_atom": 2.9, "centre_eV": -2.0, "lower_mark_eV": -5.7, "upper_mark_eV": -0.5}, "Ta 5d": {"electrons_per_atom": 3.9, "centre_eV": -2.86, "lower_mark_eV": -7.1, "upper_mark_eV": -0.7}, "Nb 4d": {"electrons_per_atom": 4.1, "centre_eV": -2.94, "lower_mark_eV": -7.0, "upper_mark_eV": -0.7}, "B 2p": {"electrons_per_atom": 2.5, "centre_eV": -4.12, "lower_mark_eV": -8.3, "upper_mark_eV": -1.8}}, "states_at_the_fermi_level_per_eV_per_atom": 0.23, "mean_states_per_eV_per_atom_in_ranges_from_the_fermi_level": {"−1.5 to 0 eV": 0.44, "−0.3 to 0 eV": 0.3, "0 to 0.3 eV": 0.19, "0 to 1.5 eV": 0.25}, "shares_at_the_fermi_level_percent": {"Ta 5d": 39, "Nb 4d": 24, "Ti 3d": 24, "B 2p": 9, "the rest": 4}, "states_at_the_fermi_level_per_eV_per_atom_of_its_element": {"Ti 3d": 0.45, "Ta 5d": 0.36, "Nb 4d": 0.45, "B 2p": 0.043}}, "structure": {"cell": {"a": 3.129, "b": 3.27, "c": 8.671}, "sites": [["Ti", "1a", 0, 0, 0], ["Ta", "1c", 0.5, 0, 0.2878], ["Ta", "1d", 0.5, 0.5, 0.7942], ["Nb", "1b", 0, 0.5, 0.4998], ["B", "1a", 0, 0, 0.7072], ["B", "1b", 0, 0.5, 0.2], ["B", "1c", 0.5, 0, 0.5888], ["B", "1d", 0.5, 0.5, 0.084]], "relaxed_in": "r²SCAN", "starting_structure": "a calculated one, made by putting other elements into a structure from the Materials Project or the Crystallography Open Database and relaxing it with the learned potential PET-OMat"}, "ground_state": {"method": "r²SCAN", "program": "our DFT code", "energy_above_hull_meV_per_atom": 0, "magnetic_order": "none"}, "notes_on_the_results": {"notes": ["Within 1.5 eV of the Fermi level the density of states, per eV and atom and averaged over about 0.1 eV, is highest (0.71) at −1.05 eV. Within 1.5 eV of the Fermi level it is lowest (0.14) at +0.45 eV."]}, "run_times": {"this_property": ["Our DFT code, r²SCAN single point with density of states (8 atoms, 484 k-points, 3,360-point k-mesh for the density of states): 30 s on 16 vCPUs (AMD EPYC)."]}}